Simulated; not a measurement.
{"formula": "Ba2MnAlS5", "space_group": "Cmc2_1", "property": "effective masses", "method": {"name": "r²SCAN+rVV10 without spin–orbit coupling or phonons, as the bare bands' conductivity masses, averaged over each edge's carriers at 300 K", "program": "The DFT code and BoltzTraP2 26.3.1", "known_error": "We have no test on magnets, whose masses depend strongly on the functional."}, "notes": ["A carrier's mass is the harmonic mean over directions.", "The distance to the next band is the least at one k-point, among the states within 0.1 eV of the edge.", "The moments are held in their order, which a real crystal may have lost at 300 K. Another order, even of nearly the same energy, can halve or double a heavy mass.", "Values are capped at 50 mₑ. A heavier mass is only rough, and the interpolation's noise can make it far too light.", "Coordinates of k are in the reciprocal axes of the conventional cell.", "The remaining notes are on the crystal's structure and ground state.", "r²SCAN+rVV10 can choose the wrong magnetic order, or give one to a crystal that really has none."], "caution": "Some of these results are doubtful; see the notes after them.", "values": {"electron_mass_mₑ": 1.9, "electron_masses_by_direction_mₑ": {"along b": 0.71, "along a": 8.3, "along c": "over 50"}, "electron_density_of_states_mass_mₑ": 3.4, "effective_density_of_conduction_states_at_300_K_per_cm3": 1.6e+20, "conduction_bottom_at": "zone-boundary point k = (0, 0, 0.5)", "distance_to_the_next_conduction_band_of_its_spin_eV": 1.22, "hole_mass_mₑ": 2.1, "hole_masses_by_direction_mₑ": {"along a": 0.72, "along c": 30, "along b": "over 50"}, "hole_density_of_states_mass_mₑ": 4.4, "effective_density_of_valence_states_at_300_K_per_cm3": 2.3e+20, "valence_top_at": "zone-boundary point k = (0, 0, 0.5)", "distance_to_the_next_valence_band_of_its_spin_eV": 0.66}, "structure": {"cell": {"a": 3.962, "b": 17.567, "c": 12.552}, "sites": [["Ba", "4a", 0, 0.119, 0], ["Ba", "4a", 0, 0.137, 0.3768], ["Mn", "4a", 0, 0.2094, 0.6622], ["Al", "4a", 0, 0.4297, 0.2504], ["S", "4a", 0, 0.0652, 0.6504], ["S", "4a", 0, 0.291, 0.0434], ["S", "4a", 0, 0.3105, 0.3117], ["S", "4a", 0, 0.3391, 0.6835], ["S", "4a", 0, 0.5015, 0.3937]], "relaxed_in": "r²SCAN+rVV10", "starting_structure": "a calculated one from the Alexandria database"}, "ground_state": {"method": "r²SCAN+rVV10", "program": "dft", "energy_above_hull_meV_per_atom": 82, "magnetic_order": "antiferromagnetic"}, "notes_on_the_results": {"notes": ["Electrons, whose edge lies at the zone-boundary point k = (0, 0, 0.5): 0.71 mₑ along b, 8.28 along a and 330 along c, with a harmonic mean of 1.95. Their density-of-states mass, with all bands and valleys, is 3.45 mₑ. At the edge's own wavevector, the next band of its spin lies 1.34 eV higher. Among the states within 0.1 eV of the edge, that vertical distance falls to about 1.22 eV.", "Holes, whose edge lies at the zone-boundary point k = (0, 0, 0.5): 0.72 mₑ along a, 29.7 along c and 220 along b, with a harmonic mean of 2.11. Their density-of-states mass, with all bands and valleys, is 4.36 mₑ. At the edge's own wavevector, the next band of its spin lies 0.82 eV lower. Among the states within 0.1 eV of the edge, that vertical distance falls to about 0.66 eV.", "The gap of these bands, 0.15 eV, is well under HSE06's, 0.78, but HSE06 can overstate the gaps of such compounds, so either may be the nearer.", "The real crystal may be a metal, without these band edges.", "The remaining notes are on the crystal's structure and ground state.", "Calculated moments can open a gap as narrow as this crystal's in one that is really a metal, as r²SCAN's do in TaSe₂, though a real gap may also be wider."]}, "run_times": {"this_property": ["r²SCAN+rVV10 single point with band energies, 5 runs (18 atoms, 120 k-points, spin-polarised): from 40 s (bands at 43 k-points) to 95 s (bands at 320 k-points) on 16 vCPUs (AMD EPYC), summing to 6.2 min.", "BoltzTraP2, band interpolation and Boltzmann transport (18 atoms, 4 bands, 539 irreducible k-points): 4 s on 4 vCPUs (AMD EPYC).", "Together these used 99 vCPU-minutes."]}}